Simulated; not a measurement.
{"formula": "Mg3CdSe4", "space_group": "P-43m", "property": "shifts of the vibrations at Γ with pressure", "method": {"name": "harmonic modes at Γ, from force constants by displacements in r²SCAN+rVV10, in cells with 2% less and more volume, with the shape and atoms relaxed", "program": "The DFT code, with our own scripts for the modes and their slopes", "known_error": "In our tests on 14 insulators without moments, half of 62 measured slopes, all under 10 cm⁻¹ per GPa, were met within 0.4, and nine in ten within 1.1."}, "notes": ["A Grüneisen parameter is −d ln ν/d ln V, and a slope is that times the frequency over the bulk modulus, both at zero pressure and 0 K.", "In our tests, two codes' Grüneisen parameters differed by up to 0.15 for lines above 170 cm⁻¹, and mostly by up to 0.4 for those from 90 to 150, and none under 90 was compared. For a line near 90 cm⁻¹ that pressure softens fast, they were −5.9 and −4.4.", "Polar modes are taken at their transverse frequencies.", "The remaining notes are on the crystal's structure and ground state.", "The gap in r²SCAN+rVV10 is typically 20 to 30% too narrow, by our tests."], "values": {"highest_mode_slope_cm-1_per_GPa": 7.2, "highest_mode_gruneisen_parameter": 1.22, "least_gruneisen_parameter_of_modes_from_50_cm-1": -2.3, "modes": [{"frequency_cm-1": 58, "symmetry": "T2", "allowed_in": "Raman and infrared", "gruneisen_parameter": -2.3, "slope_cm-1_per_GPa": -2.6, "kinetic_energy_and_motion": "Se 49%, Cd 39%"}, {"frequency_cm-1": 82, "symmetry": "T1", "allowed_in": "neither Raman nor infrared", "gruneisen_parameter": -1.8, "slope_cm-1_per_GPa": -2.9, "kinetic_energy_and_motion": "Se 74%, Mg 26%"}, {"frequency_cm-1": 172, "symmetry": "E", "allowed_in": "Raman", "gruneisen_parameter": 1.19, "slope_cm-1_per_GPa": 4.0, "kinetic_energy_and_motion": "Se 100%"}, {"frequency_cm-1": 175, "symmetry": "T2", "allowed_in": "Raman and infrared", "gruneisen_parameter": 1.51, "slope_cm-1_per_GPa": 5.1, "kinetic_energy_and_motion": "Se 61%, Cd 38%; stretches Cd–Se"}, {"frequency_cm-1": 176, "symmetry": "A1", "allowed_in": "Raman", "gruneisen_parameter": 1.16, "slope_cm-1_per_GPa": 4.0, "kinetic_energy_and_motion": "Se 100%; stretches Cd–Se"}, {"frequency_cm-1": 267, "symmetry": "T1", "allowed_in": "neither Raman nor infrared", "gruneisen_parameter": 1.98, "slope_cm-1_per_GPa": 10.2, "kinetic_energy_and_motion": "Mg 74%, Se 26%; stretches Mg–Se"}, {"frequency_cm-1": 279, "symmetry": "T2", "allowed_in": "Raman and infrared", "gruneisen_parameter": 1.71, "slope_cm-1_per_GPa": 9.3, "kinetic_energy_and_motion": "Mg 76%, Se 24%; stretches Mg–Se"}, {"frequency_cm-1": 305, "symmetry": "T2", "allowed_in": "Raman and infrared", "gruneisen_parameter": 1.22, "slope_cm-1_per_GPa": 7.2, "kinetic_energy_and_motion": "Mg 96%; stretches Mg–Se"}], "bulk_modulus_GPa": 51}, "structure": {"cell": {"a": 5.97}, "sites": [["Mg", "3c", 0, 0.5, 0.5], ["Cd", "1a", 0, 0, 0], ["Se", "4e", 0.2556, 0.2556, 0.2556]], "relaxed_in": "r²SCAN+rVV10", "starting_structure": "a calculated one, made by putting other elements into a structure from the Materials Project or the Crystallography Open Database and relaxing it with the learned potential PET-OMat"}, "ground_state": {"method": "r²SCAN+rVV10", "program": "dft", "energy_above_hull_meV_per_atom": 19, "magnetic_order": "none"}, "notes_on_the_results": {"notes": ["A separate calculation of its harmonic spectrum, by frozen waves, found no imaginary mode at its own wavevectors."]}, "run_times": {"this_property": ["r²SCAN+rVV10 relaxation in a fixed cell, 2 runs (8 atoms, 256 k-points): 7 s (1 step) and 9 s (2 steps) on 16 vCPUs (AMD EPYC).", "r²SCAN+rVV10 relaxation in a fixed cell (8 atoms, 256 k-points, 2 steps): 17 s on 4 vCPUs (AMD EPYC).", "r²SCAN+rVV10 finite-difference Γ-point phonons with their ground state, 2 runs (8 atoms, 5×5×5 k-mesh): 54 to 59 s each on 16 vCPUs (Intel Xeon).", "r²SCAN+rVV10 finite-difference Γ-point phonons with their ground state (8 atoms, 5×5×5 k-mesh): 26 s on 16 vCPUs (AMD EPYC).", "Together these used 42 vCPU-minutes."]}}